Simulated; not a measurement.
{"formula": "NaBa3O2", "space_group": "Cmcm", "property": "band gap", "method": {"name": "HSE06, without phonons or spin–orbit coupling", "program": "dft", "known_error": "In our tests HSE06 left no gap in two magnets that are measured to have one of about 1 eV or more."}, "notes": ["The calculation keeps the crystal's symmetry, so it could miss a gap that needs orbitals or charges to order, or atoms to pair.", "The remaining notes are on the crystal's structure and ground state.", "Without a U, r²SCAN+rVV10 can turn an insulating oxide or halide with moments into a metal."], "caution": "Some of these results are doubtful; see the notes after them.", "values": {"band_gap_eV": 0.0}, "structure": {"cell": {"a": 10.812, "b": 14.463, "c": 6.499}, "sites": [["Na", "4c", 0, 0.1768, 0.25], ["Ba", "4c", 0, 0.5825, 0.25], ["Ba", "8g", 0.2343, 0.9103, 0.25], ["O", "8e", 0.3473, 0, 0]], "relaxed_in": "r²SCAN+rVV10", "starting_structure": "a calculated one from the Alexandria database"}, "ground_state": {"method": "r²SCAN+rVV10", "program": "dft", "energy_above_hull_meV_per_atom": 56, "band_gap_eV": 0.0, "magnetic_order": "ferromagnetic", "kind_of_order_is_decided_in_this_method": false}, "notes_on_the_results": {"notes": ["Neither spin has a gap at the Fermi level in HSE06.", "HSE06's run for the gap ends with other moments than the ground state's: the net moment per formula unit goes from 0.93 to 0.29 μB.", "The remaining notes are on the crystal's structure and ground state.", "The crystal's relaxation began in space group P2_1/m with 12 atoms in the primitive cell, and ended within 0.03 Å of the higher symmetry of space group Cmcm.", "The magnetic order is undecided, since a rougher run with opposed spins, which are slight within the atomic spheres, ended near or below parallel spins and wasn't followed up. DFT often gives a metal weak moments that the real one lacks, so this one's may not be real."]}, "run_times": {"this_property": ["HSE06 single point with band energies (12 atoms, 45 k-points, bands at 13 k-points, spin-polarised): 70 s on 32 vCPUs (AMD EPYC)."]}}